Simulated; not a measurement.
{"formula": "Sc12NiIn3", "space_group": "P4/mmm", "property": "magnetic ground state among collinear orders", "method": {"name": "r²SCAN", "program": "dft", "known_error": "On metals with no moment on V to Ni or in an f shell in our tests, it told rightly whether a magnet has a net moment or is an antiferromagnet in 4 of 7, gave moments to 7 of 18 that have no magnetic order, and made weak magnets' moments several times too large. Its competing phases and elements may have used any of our builds. Put on one zero, their energies agreed within 0.13 meV per atom in nine of ten, but about one magnetic run in fifty ended in another state."}, "notes": ["The moments are spins alone, and a site's is that within a sphere whose radius is about 0.4 of its atom's shortest bond.", "A label such as Sc1 counts that element's sites, in the structure's order.", "The polarisation is averaged over about 0.1 eV.", "r²SCAN can give a metal moments that are too large, or that the real one lacks, and can choose the wrong order."], "caution": "Some of these results are doubtful; see the notes after them.", "values": {"magnetic_order": "ferromagnetic", "kind_of_order_is_decided_in_this_method": false, "net_moment_μB_per_formula_unit": 5.16, "magnetisation_T": 0.17, "site_moments_μB": {"Sc1": 0.07, "Sc2": 0.49, "Sc3": 0.43, "Sc4": 0.14, "Sc5": 0.47, "Ni": -0.03, "In1": -0.07, "In2": -0.05}, "spin_polarisation_at_fermi_level_percent": 58, "list_of_orders": [{"order": "parallel spins with other moments on Sc", "energy_meV_per_magnetic_atom": -1.1}, {"order": "spins opposed in none of the Sc3–Sc5 pairs at 3.21 Å, half of the Sc1–Sc3 pairs at 4.18 Å and none of the Sc2–Sc3 pairs at 4.54 Å", "energy_meV_per_magnetic_atom": -0.4}, {"order": "parallel spins", "energy_meV_per_magnetic_atom": 0}, {"order": "the ground state's order", "energy_meV_per_magnetic_atom": 0.4}]}, "structure": {"cell": {"a": 4.518, "c": 17.436}, "sites": [["Sc", "1a", 0, 0, 0], ["Sc", "1b", 0, 0, 0.5], ["Sc", "2g", 0, 0, 0.2396], ["Sc", "4i", 0, 0.5, 0.1084], ["Sc", "4i", 0, 0.5, 0.3701], ["Ni", "1c", 0.5, 0.5, 0], ["In", "1d", 0.5, 0.5, 0.5], ["In", "2h", 0.5, 0.5, 0.2404]], "relaxed_in": "r²SCAN", "starting_structure": "a calculated one from the Alexandria database"}, "ground_state": {"method": "r²SCAN", "program": "dft", "energy_above_hull_meV_per_atom": 85}, "notes_on_the_results": {"notes": ["By their coarse meshes of k-points, the list's energies can be several meV off.", "The magnetic order is undecided, since the lowest states are too close to rank with confidence. One of them has a net moment of 0.4 μB per formula unit, and the values are for another.", "No state is clearly lower than this one, of those found from 37 collinear starts. The list's distances and energies, per magnetic atom, are from rougher runs with fewer k-points, on the structure relaxed from parallel spins. With the full k-points, and relaxed only where that promised a gain, the best other state lies 0.2 meV per magnetic atom lower. That is so slight that parallel spins are shown by convention. The list leaves out further states, from +5.7 up. The atoms that count as magnetic here are 7/12 of the Sc."]}}